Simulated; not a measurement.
{"step": "SiH3I* → SiH2I* + H*", "face": "Mo₃Si(110)", "about": "Part of a network of reactions for the thermal atomic layer deposition of Mo3Si on itself. The slab was cut from the crystal at rev-vdW-DF2's lattice (a = 4.891 Å), and is 6.7 Å thick, with its lowest 44% of atoms held and Si outermost. In rev-vdW-DF2 it had the lowest surface energy of 15 endings of 5 low-index faces that aren't polar, each in its smallest cell, at chemical potentials midway between those of the film's equilibria with its two neighbouring solids. In rev-vdW-DF2's tests of this slab with Cl, CO and an adatom, a finer k-mesh than the energies' moved an energy of adsorption by up to 0.008 eV (0.5%), a wider cell (where the site was the same) by 0.005 eV (0.3%), and more held layers by 0.05 eV (3.1%), where the percentages are of those energies' mean size.", "method": "Plane-wave PAW DFT in our DFT code. rev-vdW-DF2 made the structures and vibrations, from starts that learned potentials proposed, and r²SCAN+rVV10, optB88-vdW and RPBE are single points on those structures. optB88-vdW is close kin to rev-vdW-DF2, so their agreement shows little, and RPBE has no dispersion, so it binds large fragments too weakly. A star marks what is adsorbed. Each fragment is alone in its cell on a clean face, where a film that grows is crowded and rough. Energies are electronic, with no zero-point energy unless they say so. The slab is Mo48Si24, with its lowest 32 atoms held, in a cell of 1.35 nm² by 22.5 Å, with a dipole correction. Its k-mesh is 2×2 shifted for structures and 3×3 shifted for energies, which are extrapolated from a Gaussian smearing of 0.2 eV. Each energy had a search for lower electronic states. rev-vdW-DF2's also tested for a magnet, and the other methods have spin only where it found one. Wavenumbers are with the slab held still, so by the reduced mass the stretch of a bond to one of its atoms is too low, by up to about half where that atom is much the lighter. Reactants and products are each at their lowest found, and apart, from runs that aren't among those timed here. For a metal complex that any cycle doses, a whole silane, H2, O2, O3 and N2O, that is only among the forms in which it lands from the gas. Free molecules and solids were relaxed in rev-vdW-DF2 too, in cells and meshes of their own, and each method has one cutoff for them and the slab. Atoms count as bonded within 1.22 times the sum of their covalent radii plus 0.1 Å, and hollows of different stacking aren't told apart.", "search": "The learned potential PET-MAD began 18 scans and 40 guesses with the bonds half made, and refined the lowest, which it also tried at 24 other places. Another learned potential climbed from 32 copies of the lowest tops. DFT tried 3 of the lowest paths, and a lower one may exist. Moves between sites and conformers are taken to be faster than the step. One calculator jumped between all these structures, which is the likely cause of any warning on its trajectory's energy.", "known_errors": ["Against 15 barriers of small molecules on Ru, Rh, Ir and NiAl, derived from measurements (three are those of functionals that match molecular beams, one of them RPBE), the mean absolute error was 0.41 eV (46% of the mean size) in rev-vdW-DF2, 0.50 (55%) in r²SCAN+rVV10, 0.35 (39%) in optB88-vdW and 0.16 (18%) in RPBE. On average rev-vdW-DF2 put the 7 from the gas 0.56 eV (77%) too low, the 5 splittings on the surface 0.29 eV (31%) too low and the 3 recombinations 0.28 eV (22%) too high. In rev-vdW-DF2, 29 differences between them of over 0.2 eV (0.87 on average) were 58% off, and 86% had the right sign. So rev-vdW-DF2 missed our pass mark (0.2 eV and 25%, with differences under 50% off and 85% right in sign). RPBE met it. Trends between faces are barely tested. No measured case had a halogen, a precursor or a large ligand, or was on Mo or a silicide.", "A random 162 steps were searched again on PET-MAD alone, about three times as hard and from another seed. In rev-vdW-DF2 its top was over 0.1 eV lower (about 14% of a typical barrier) in 24, and that much higher in 11. Only 10 of the lower ones were converged saddles that lead to the products, and those were at most 0.5 eV lower.", "As a test of the program alone, VASP made r²SCAN+rVV10 single points on the same structures for 1099 steps of smaller fragments without spin. Its barriers differed from our DFT code's by a mean 0.004 eV (0.6% of their mean size), and by at most 0.03."], "outcome": "The top is a saddle that was converged on DFT's forces, with a negative curvature along its mode. DFT relaxations from its two sides gave the structures before and after it. Those could stop at 0.05 eV/Å, so either may be a shelf and no true minimum.", "top_above_the_reactants_eV": {"rev-vdW-DF2": 0.14, "r²SCAN+rVV10": 0.17, "optB88-vdW": 0.14, "RPBE": 0.15, "range": "0.03 eV, 20% of their mean size (0.03 eV without RPBE)"}, "top_above_the_free_molecule_eV": {"rev-vdW-DF2": -1.59, "r²SCAN+rVV10": -1.67, "optB88-vdW": -1.44, "RPBE": -0.8, "range": "0.87 eV, 63% of their mean size (0.23 eV without RPBE)", "signs": "agree"}, "reaction_energy_eV": {"rev-vdW-DF2": 0.28, "r²SCAN+rVV10": 0.4, "optB88-vdW": 0.22, "RPBE": 0.42, "range": "0.20 eV, 61% of their mean size (0.18 eV without RPBE)", "signs": "agree"}, "rates": {"about": "By transition-state theory, at kT/h over the highest in free energy of the top and the two sides, with no tunnelling, diffusion or count of equivalent paths. Where two fragments meet, a constant is per site, and is to be multiplied by both coverages. The adsorbate's atoms vibrate harmonically on a rigid slab, with imaginary modes and those under 50 cm⁻¹ raised to that, which understates the entropy of what is loosely bound.", "°C": [200, 300, 400], "forward": {"rev-vdW-DF2_zero_point_change_to_the_top_eV": -0.06, "rev-vdW-DF2_prefactor_over_the_top_at_300_°C_per_s": "1.1e+13", "log10_rate_constant_per_s": {"rev-vdW-DF2": [10.5, 11.1, 11.5], "r²SCAN+rVV10": [9.1, 10.0, 10.6], "optB88-vdW": [11.1, 11.6, 12.0], "RPBE": [8.9, 9.8, 10.4], "range": [2.2, 1.8, 1.6], "range_without_RPBE": [2.0, 1.6, 1.4]}}, "backward": "In every method its free energy only falls, so it's at the theory's ceiling of kT/h, about 1e13 per s.", "from_the_gas": {"about": "Of an ideal gas that is trapped at every collision, and then either leaves or takes this step, on 15 sites a nm².", "collisions_per_site_and_s_at_10_Pa": [6400.0, 5800.0, 5400.0], "log10_chance_per_collision": {"rev-vdW-DF2": [0.0, 0.0, 0.0], "r²SCAN+rVV10": [0.0, 0.0, 0.0], "optB88-vdW": [0.0, 0.0, 0.0], "RPBE": [0.0, -0.1, -0.2], "range": [0.0, 0.1, 0.2], "range_without_RPBE": [0.0, 0.0, 0.0]}}}, "in_rev-vdW-DF2": {"apart": {"SiH3I*": "Si to 2 Mo and 2 Si; H to 1 Mo (×2); I to 1 Si", "H*": "H to 3 Mo", "SiH2I*": "Si to 1 Mo; I to 1 Mo"}, "along_the_path": {"before": {"eV_against_the_top_on_the_structures_mesh": -0.14, "parting_Si1–H3_Å": 1.7, "bonded": "Si to 2 Mo and 2 Si; H to 1 Mo (×2); I to 1 Si"}, "top": {"eV_against_the_top_on_the_structures_mesh": 0.0, "parting_Si1–H3_Å": 2.28, "bonded": "Si to 2 Mo and 2 Si; H to 1 Mo (×2); I to 1 Si"}, "after": {"eV_against_the_top_on_the_structures_mesh": -0.03, "parting_Si1–H3_Å": 2.64, "bonded": "Si to 2 Mo and 2 Si; H to 1 Mo; H to 1 Mo and 1 Si; I to 1 Si"}}, "at_the_top": {"bonds_to_the_slab_Å": {"Si1–Mo(s)": [2.48, 2.67], "Si1–Si(s)": [2.69, 2.72], "H2–Mo(s)": [1.85], "H3–Mo(s)": [1.79], "I5–Si(s)": [3.03]}, "own_bonds_Å": {"Si1–H2": 1.67, "Si1–H4": 1.5, "Si1–I5": 2.64}, "bader_charge_e": -0.54, "bader_charges_e": {"Si1": 1.33, "H2": -0.55, "H3": -0.29, "H4": -0.61, "I5": -0.42}, "work_function_eV": {"clean": 4.7, "with_it": 4.81}, "d_band_centre_of_the_bonded_atoms_when_clean_eV": -0.28, "largest_move_of_a_slab_atom_Å": 0.16, "wavenumbers_cm-1": "493i 30 31 81 201 233 321 515 585 643 686 1262 1446 1579 2117", "structure_Å": "Si1 0.00 0.00 1.62; H2 -0.49 1.58 1.39; H3 0.83 -2.07 1.16; H4 -0.90 -0.24 2.79; I5 2.17 0.63 2.98; Mo(s) 0.38 -1.36 -0.42; Mo(s) -0.43 1.62 -0.46; Si(s) -2.05 -0.55 -0.02; Si(s) 2.00 0.78 -0.04"}}, "notes": ["In rev-vdW-DF2, r²SCAN+rVV10, optB88-vdW, RPBE the top lies below the reactants or the products, so the barrier is only the rise to the higher of those."], "doubts": ["Some of these results are doubtful; see the notes after them."], "notes_on_the_results": {"doubts": ["On PET-MAD the molecule broke as it landed in 7 of 40 tries, so it probably also has a faster way to split than this one."]}, "run_times": ["a search for a fragment's poses with the learned potential PET-MAD (77 atoms): 381 s on 16 vCPUs (AMD EPYC).", "a search for a step's saddles with the learned potential PET-MAD (77 atoms): 1,000 s on 16 vCPUs (AMD EPYC).", "rev-vdW-DF2 search for a saddle and its ends in our DFT code, with the learned potential PET-MAD choosing the steps, 2 runs (77 atoms): 337 to 638 s each on 16 vCPUs (AMD EPYC).", "rev-vdW-DF2 relaxation of a slab in our DFT code (72 atoms): 31 s on 16 vCPUs (AMD EPYC).", "rev-vdW-DF2 single point on a slab in our DFT code, with a search for lower electronic states, 3 runs (72 to 77 atoms): 19 to 453 s each on 16 vCPUs (AMD EPYC).", "r²SCAN+rVV10 single point on a slab in our DFT code, with a search for lower electronic states, 2 runs (72 to 77 atoms): 95 to 193 s each on 16 vCPUs (AMD EPYC).", "optB88-vdW single point on a slab in our DFT code, with a search for lower electronic states, 2 runs (72 to 77 atoms): 30 to 64 s each on 16 vCPUs (AMD EPYC).", "RPBE single point on a slab in our DFT code, with a search for lower electronic states, 2 runs (72 to 77 atoms): 39 to 59 s each on 16 vCPUs (AMD EPYC).", "searches for saddles and their ends with a learned potential, and not DFT (77 atoms): 22 s on one shared H100.", "rev-vdW-DF2 force constants of an adsorbate by finite differences in our DFT code (77 atoms): 676 s on 16 vCPUs (AMD EPYC)."]}